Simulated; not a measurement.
{"formula": "Ag10In6Ga", "space_group": "P-31m", "property": "relaxed structure and formation energy", "method": {"name": "r²SCAN", "program": "dft", "known_error": "On alloys and other crystals with few anions or none in our tests, it missed measured formation enthalpies by 0.05 eV per atom and volumes by 1.5% on average. Its competing phases and elements may have used any of our builds. Put on one zero, their energies agreed within 0.13 meV per atom in nine of ten, but about one magnetic run in fifty ended in another state."}, "notes": ["A learned potential took the relaxation's first steps, and DFT finished it. No distortion of lower symmetry was looked for, except any that an order of spins or orbitals brings, so the crystal may be unstable against one.", "The hull is built from a list of measured and predicted phases of these elements, in the same method. Most of those were relaxed by a learned potential and then loosely by DFT, which in a few left the potential's cell as it was.", "In our tests the cohesive energies of 22 transition metals missed by 0.4 eV per atom on average, and a compound carries its elements' errors in proportion.", "The states at the Fermi level are averaged over about 0.1 eV.", "A label such as Ag1 counts that element's sites, in the structure's order.", "The formation energy is relative to fcc Ag, tetragonal In and α-Ga.", "Our list of phases has no other structure of this formula, so none was compared."], "structure": {"cell": {"a": 8.152, "c": 5.849}, "sites": [["Ag", "2c", "1/3", "2/3", 0], ["Ag", "2d", "1/3", "2/3", 0.5], ["Ag", "6k", 0.3075, 0, 0.3395], ["In", "6k", 0.3461, 0, 0.819], ["Ga", "1a", 0, 0, 0]], "relaxed_in": "r²SCAN", "before_relaxation": {"source": "a calculated one from the Alexandria database", "space_group": "P-31m", "cell": {"a": 8.303, "c": 5.858}, "sites": [["Ag", "2c", "1/3", "2/3", 0], ["Ag", "2d", "1/3", "2/3", 0.5], ["Ag", "6k", 0.3069, 0, 0.3395], ["In", "6k", 0.3459, 0, 0.8225], ["Ga", "1a", 0, 0, 0]]}}, "values": {"formation_energy_eV_per_atom": 0.033, "energy_above_hull_meV_per_atom": 88, "cohesive_energy_eV_per_atom": 2.67, "band_gap_eV": 0.0, "states_at_fermi_level_per_eV_per_atom": 0.27, "unenhanced_sommerfeld_coefficient_mJ_per_K2_per_mol_of_atoms": 0.65, "density_g_per_cm3": 9.06, "volume_Å3_per_atom": 19.8, "magnetic_order": "none", "dimensions_of_bonding": 3, "is_polar": false, "nearest_neighbours_Å": {"Ag–In": 2.82, "Ag–Ag": 2.92, "In–Ga": 3.01}, "neighbours": {"Ag1": "6 In at 2.87 Å and 2 Ag at 2.92 Å", "Ag2": "8 Ag (2 at 2.92 and 6 at 2.98 Å) and 6 In at 3.25 Å", "Ag3": "5 In at 2.82 to 3.06 Å, 4 Ag (2 at 2.98 and 2 at 3.13 Å) and 1 Ga at 3.20 Å", "In": "9 Ag at 2.82 to 3.25 Å, 1 Ga at 3.01 Å and 1 In at 3.28 Å", "Ga": "6 In at 3.01 Å and 6 Ag at 3.20 Å"}, "lowest_mixture_of_other_formulas": [{"formula": "Ag3In", "space_group": "Pmmn", "share_of_atoms": 0.659, "formation_energy_eV_per_atom": -0.054, "structure_is_by_analogy": true}, {"formula": "AgIn2", "space_group": "Fm-3m", "share_of_atoms": 0.282, "formation_energy_eV_per_atom": -0.066, "structure_is_by_analogy": true}, {"formula": "Ga", "share_of_atoms": 0.059}], "energy_above_that_mixture_meV_per_atom": 88}, "notes_on_the_results": {"notes": ["The AgIn₂ in the mixture lies 19 meV per atom below a measured form, which is in space group I4/mcm (COD 1509415).", "No lower state came from starting with parallel spins."]}, "run_times": {"relaxation_and_ground_state": ["The learned potential PET-MAD, first guess at the structure, which DFT may not use (17 atoms): 7 s on 4 vCPUs (AMD EPYC).", "r²SCAN single point, 4 runs (17 atoms): from 20 s (96 k-points, light settings) to 40 s (96 k-points, spin-polarised, light settings) on 4 vCPUs (Intel Xeon), summing to 2.0 min.", "r²SCAN single point (17 atoms, 324 k-points): 17 s on 16 vCPUs (Intel Xeon).", "r²SCAN relaxation, 2 runs (17 atoms): 22 s (175 k-points, 5 steps) and 24 s (324 k-points, 4 steps) on 16 vCPUs (Intel Xeon).", "r²SCAN single point with band energies (17 atoms, 175 k-points, bands at 96 k-points): 23 s on 16 vCPUs (Intel Xeon).", "Together these used 32 vCPU-minutes."]}}